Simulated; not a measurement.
{"formula": "Ca2Au6Ge3", "space_group": "P-62m", "property": "electric field gradients and quadrupole couplings", "method": {"name": "r²SCAN", "program": "our DFT code", "known_error": "These runs use's own PAW data, which differ from the ground state's."}, "notes": ["The gradients are for atoms at rest. Vzz is the tensor's principal value of largest size. A coupling is the size of eQVzz/h, for the isotope's tabulated quadrupole moment Q (Stone, IAEA, INDC(NDS)-0833, 2021). A site's number counts its element's sites in the structure's order.", "Spin–orbit coupling is left out, which can move the gradients at and beside Au. In our tests it moved some heavy elements' by next to nothing, and Bi's in Bi₂Se₃ by over half."], "caution": "Some of these results are doubtful; see the notes after them.", "structure": {"cell": {"a": 7.697, "c": 4.44}, "sites": [["Ca", "2c", "1/3", "2/3", 0], ["Au", "3f", 0.2122, 0, 0], ["Au", "3g", 0.6867, 0, 0.5], ["Ge", "3g", 0.3643, 0, 0.5]], "relaxed_in": "r²SCAN", "starting_structure": "a calculated one from the Alexandria database"}, "values": {"sites": {"Ca": {"Vzz_1e21_V_per_m2": 1.16, "asymmetry": 0.0, "isotope": "43Ca", "quadrupole_coupling_size_MHz": 1.14, "highest_NQR_line_MHz": 0.245}, "Au1": {"Vzz_1e21_V_per_m2": 12.3, "asymmetry": 0.07, "Vzz_axis": "at right angles to c", "isotope": "197Au", "quadrupole_coupling_size_MHz": 163, "highest_NQR_line_MHz": 81.7}, "Au2": {"Vzz_1e21_V_per_m2": 13.0, "asymmetry": 0.7, "Vzz_axis": "along c", "isotope": "197Au", "quadrupole_coupling_size_MHz": 171, "highest_NQR_line_MHz": 92.4}, "Ge": {"Vzz_1e21_V_per_m2": null}}}, "ground_state": {"method": "r²SCAN", "program": "our DFT code", "energy_above_hull_meV_per_atom": 26, "magnetic_order": "none"}, "repeats": [{"of": "a calculation of field gradients", "report": ["Where the record gives no value, any figure that this repeat has for it isn't a value either.", "Electric field gradients at Au, by VASP in r²SCAN, for the crystal at rest. Vzz is the tensor's principal value of largest size, in 10²¹ V/m², and η its asymmetry. C_Q is the size of eQVzz/h, for ¹⁹⁷Au, which has spin 3/2 and Q = +547 mb. Every atom is held where it was in our DFT code's calculation of the field gradients.", "Au1: Vzz = +16.0 at right angles to c and η = 0.28, so ¹⁹⁷Au has C_Q = 212 MHz and its NQR line at 107 MHz. A coarser mesh of k-points changes it by 6%.", "Au2: Vzz = +17.5 along c and η = 0.60, so ¹⁹⁷Au has C_Q = 231 MHz and its NQR line at 122 MHz.", "Of these sites Au2 counts, since its gradient is the largest.", "Vzz at other sites: Ca +1.12, Ge −1.28 (with η = 0.87, so of unsure sign). Vzz at Ge is unsure, since it changes much with the k-points.", "Spin–orbit coupling is left out, which can move the gradients at and beside Au.", "The number of sites follows from the structure, which the repeat holds, so it isn't checked.", "In our repeats of about 150 crystals, VASP's gradients of over 10²¹ V/m² at Os to Hg differed in size from those of our DFT code by a median 19%, and were the larger four times in five."]}], "notes_on_the_results": {"notes": ["In 10²¹ V/m², Vzz comes out as +1.41 (asymmetry 0.96) at Ge. That isn't given as a value, since it changes much with the k-points.", "At Au1, a coarser mesh of k-points changes the gradient by 9%.", "At Au2, a coarser mesh of k-points changes the gradient by 6%.", "By Löwdin's projections in our DFT code, Au1's d orbitals hold 9.66 electrons, and dxy + dx²−y² − (dxz + dyz)/2 − dz² is −0.08, with z along the axis of Vzz; Au2's d orbitals hold 9.64 electrons, and dxy + dx²−y² − (dxz + dyz)/2 − dz² is −0.09, with z along the axis of Vzz. These counts move charge from anions to cations, so they compare only between sites with like neighbours, and to about 0.03 electron. A positive imbalance makes Vzz more positive, but uneven p orbitals, which aren't counted, often outweigh it.", "The gradient at Au1 and Au2 is less sure than the known error says. Those of linear gold(I) were 11 to 38% too small, and those of square-planar gold(III) up to 1.9 mm/s off, most of all where the measured one is near zero.", "At Ca, a coarser mesh of k-points may change the gradient by up to a quarter, or by 0.04 × 10²¹ V/m² where it is small.", "Where the asymmetry is near 1, Vzz's sign and axis say little."]}, "run_times": {"this_property": ["Our DFT code, r²SCAN single point with electric field gradients (11 atoms, 1,134 k-points): 65 s on 4 vCPUs (Intel Xeon).", "Our DFT code, r²SCAN single point with electric field gradients on a coarser k-mesh as a check (11 atoms, 539 k-points): 56 s on 4 vCPUs (Intel Xeon).", "Our DFT code, r²SCAN single point (11 atoms, 539 k-points): 51 s on 4 vCPUs (AMD EPYC).", "Together these used 11 vCPU-minutes."]}}